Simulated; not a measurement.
{"formula": "BaFe2Nb4O14", "space_group": "P-1", "property": "magnetic ground state among collinear orders", "method": {"name": "r²SCAN+U (U = 2.5 eV on Fe)", "program": "dft", "known_error": "On oxides and halides with a U in our tests, it told rightly whether a magnet has a net moment or is an antiferromagnet in 158 of 184, missed measured ordered moments by 0.3 μB on average, and gave an order to 10 of 11 that really have none. Its competing phases and elements may have used any of our builds. Put on one zero, their energies agreed within 0.13 meV per atom in nine of ten, but about one magnetic run in fifty ended in another state."}, "notes": ["The moments are spins alone, and a site's is that within a sphere whose radius is about 0.4 of its atom's shortest bond.", "A label such as O1 counts that element's sites, in the structure's order.", "In our tests on oxides, the gap in r²SCAN with a U missed measured ones by 0.5 eV on average, and was about as often too wide as too narrow."], "caution": "Some of these results are doubtful; see the notes after them.", "values": {"magnetic_order": "antiferromagnetic", "kind_of_order_is_decided_in_this_method": true, "net_moment_μB_per_formula_unit": 0.0, "site_moments_μB": {"Fe": [4.01, -4.01], "O1": [0.08, -0.08], "O2": [0.08, -0.08], "O3": [0.07, -0.07], "O4": [0.07, -0.07], "O5": [0.07, -0.07], "O6": [0.06, -0.06]}, "list_of_orders": [{"order": "the ground state's order (spins opposed in all of the Fe–Fe pairs at 5.15 Å, all at 5.25 Å and none at 5.44 Å)", "energy_meV_per_magnetic_atom": -3.9}, {"order": "spins opposed in all of the Fe–Fe pairs at 5.15 Å, all at 5.25 Å and all at 5.44 Å", "energy_meV_per_magnetic_atom": -3.9}, {"order": "spins opposed in all of the Fe–Fe pairs at 5.15 Å, none at 5.25 Å and none at 5.44 Å", "energy_meV_per_magnetic_atom": -3.6}, {"order": "spins opposed in all of the Fe–Fe pairs at 5.15 Å, none at 5.25 Å and all at 5.44 Å", "energy_meV_per_magnetic_atom": -3.6}, {"order": "parallel spins", "energy_meV_per_magnetic_atom": 0}]}, "structure": {"cell": {"a": 6.525, "b": 6.722, "c": 8.925, "alpha": 109.93, "beta": 99.2, "gamma": 98.13}, "sites": [["Ba", "1a", 0, 0, 0], ["Fe", "2i", 0.299, 0.6296, 0.7832], ["Nb", "2i", 0.2975, 0.5001, 0.3573], ["Nb", "2i", 0.4664, 0.1621, 0.7992], ["O", "2i", 0.0135, 0.426, 0.2684], ["O", "2i", 0.281, 0.9028, 0.7413], ["O", "2i", 0.3089, 0.367, 0.8428], ["O", "2i", 0.3316, 0.4614, 0.5575], ["O", "2i", 0.3266, 0.7986, 0.0197], ["O", "2i", 0.3701, 0.2891, 0.1903], ["O", "2i", 0.3814, 0.786, 0.3554]], "relaxed_in": "r²SCAN+U (U = 2.5 eV on Fe)", "starting_structure": "a calculated one from the Materials Project"}, "ground_state": {"method": "r²SCAN+U", "program": "dft", "energy_above_hull_meV_per_atom": 147}, "notes_on_the_results": {"notes": ["By their coarse meshes of k-points, the list's energies can be several meV off.", "Spins are opposed in all of the Fe–Fe pairs at 5.15 Å and in all at 5.25 Å. The spins form alternating (1 −2 0) layers, 3.0 Å apart.", "This is the lowest state found from 17 collinear starts. The list's distances and energies, per Fe, are from rougher runs with fewer k-points, on the structure relaxed from parallel spins. With the full k-points, and relaxed only where that promised a gain, this state lies 3.9 meV per Fe below parallel spins. Relaxing this order promised next to no gain, so its structure is the one to which the parallel start relaxed. The list leaves out further states, from −3.5 up."]}}